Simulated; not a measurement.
{"formula": "MoSe2", "space_group": "P6_3/mmc", "property": "the elastic constants, and the bulk, shear and Young's moduli", "method": {"name": "small strains, starting from the crystal as relaxed in RPBE", "program": "our DFT code", "run_in": "RPBE", "as_run": ["Our DFT code strained the relaxed crystal, in RPBE."], "by_quantity": ["elastic constant C₁₁, elastic constant C₁₂, elastic constant C₁₃, elastic constant C₃₃, elastic constant C₄₄, elastic constant C₆₆: RPBE; from a calculation that gave no moduli"], "in_general": "The cell is strained slightly along each independent direction, its atoms are relaxed, and the elastic constants are read from the stresses, in the ground state's own method and magnetic order. The moduli are Hill's means for a dense polycrystal at 0 K. They say how a perfect crystal gives at first, and nothing of when it yields or breaks. Our DFT code, VASP or ABINIT gives the forces and stresses, and our own scripts fit the constants to them. Outside our DFT code they also relax the atoms, and they correct VASP's stress for its cutoff."}, "notes": ["Our DFT code strained the relaxed crystal, in RPBE."], "caution": "Some of these results are doubtful; see the notes after them.", "values": {"bulk_modulus_in_GPa": null, "shear_modulus_in_GPa": null, "Young's_modulus_in_GPa": null}, "structure": {"cell": {"a": 3.349, "c": 17.489}, "sites": [["Mo", "2c", "1/3", "2/3", 0.25], ["Se", "4f", "1/3", "2/3", 0.6545]], "relaxed_in": "RPBE", "starting_structure": "a calculated one from the Materials Project"}, "notes_on_the_results": {"notes": ["Elastic constants in GPa (atoms relaxed under strains of about 1%, x along a and y in the plane of a and b): C₁₁ = 119, C₁₂ = 27.9, C₁₃ = 0.3, C₃₃ = 1.3, C₄₄ = 0.0.", "No moduli are given, since the strain ε₄ costs too little to tell whether the crystal is mechanically stable."], "on_the_method": {"caveats": ["Its layers, chains or molecules are all but unbound in this functional, so its volume probably depends on where the relaxation stopped."]}}, "run_times": {"this_calculation": ["Our DFT code, RPBE relaxation in a fixed cell for the elastic constants, 5 runs (6 atoms, 162 k-points): from 5 s (1 step) to 16 s (5 steps) on 4 vCPUs, summing to 52 s."]}}